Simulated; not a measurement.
{"formula": "BaAu2GeTe4", "space_group": "I222", "property": "band gap", "method": {"name": "HSE06, without phonons or spin–orbit coupling, but for the values that name the coupling", "program": "dft"}, "notes": ["The change that spin–orbit coupling makes to the gap is from HSE06 made self-consistent with it.", "Coordinates of k are in the reciprocal axes of the conventional cell."], "caution": "Some of these results are doubtful; see the notes after them.", "values": {"band_gap_eV": 0.06, "gap_type": "direct", "valence_top_at": "zone-boundary point k = (0, 0, 1)", "conduction_bottom_at": "zone-boundary point k = (0, 0, 1)", "least_direct_gap_eV": 0.06, "band_gap_with_spin_orbit_eV": 0.07, "least_direct_gap_with_spin_orbit_eV": 0.07}, "structure": {"cell": {"a": 7.24, "b": 8.276, "c": 8.766}, "sites": [["Ba", "2a", 0, 0, 0], ["Au", "4j", 0, 0.5, 0.167], ["Ge", "2c", 0, 0, 0.5], ["Te", "8k", 0.2067, 0.1847, 0.6704]], "relaxed_in": "r²SCAN+rVV10", "starting_structure": "a calculated one from the Alexandria database"}, "ground_state": {"method": "r²SCAN+rVV10", "program": "dft", "energy_above_hull_meV_per_atom": 44, "band_gap_eV": 0.0, "band_gap_with_spin_orbit_eV": 0.0, "magnetic_order": "none"}, "notes_on_the_results": {"notes": ["In so narrow a gap the coupling may have inverted the bands, which this calculation doesn't check.", "The remaining notes are on the crystal's structure and ground state.", "The ground state's bands, in r²SCAN+rVV10, touch or overlap only slightly, and that functional can close a real gap."], "on_the_method": {"known_error": "In our tests on 27 semiconductors to which it gave under 1 eV, HSE06 missed the measured gap by 0.2 eV on average."}}, "run_times": {"this_property": ["HSE06 single point with band energies, 3 runs (8 atoms, 4×4×4 k-mesh): from 1.8 min to 2.3 min (both of those: bands at 4 k-points) on 16 vCPUs (AMD EPYC), summing to 5.8 min.", "HSE06 single point with band energies, 6 runs (8 atoms, bands at 4 k-points): from 28 s (3×3×3 k-mesh) to 38 s (45 k-points) on 16 vCPUs (AMD EPYC), summing to 3.4 min.", "HSE06+SOC single point with band energies, 6 runs (8 atoms, 45 k-points): from 3.4 min (bands at 4 k-points) to 6.6 min (bands at 15 k-points) on 32 vCPUs (AMD EPYC), summing to 30 min.", "Together these used 19 vCPU-hours."]}}